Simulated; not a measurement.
{"formula": "La3RhSn3", "space_group": "C2/m", "property": "relaxed structure and formation energy", "method": {"name": "r²SCAN", "program": "dft", "known_error": "On alloys and other crystals with few anions or none in our tests, it missed measured formation enthalpies by 0.05 eV per atom and volumes by 1.5% on average. Its competing phases and elements may have used any of our builds. Put on one zero, their energies agreed within 0.13 meV per atom in nine of ten, but about one magnetic run in fifty ended in another state."}, "notes": ["A learned potential took the relaxation's first steps, and DFT finished it. No distortion of lower symmetry was looked for, except any that an order of spins or orbitals brings, so the crystal may be unstable against one.", "The values with spin–orbit coupling rest on a further run, with no atom moved and the spins started along c. All the others leave it out.", "The hull is built from a list of measured and predicted phases of these elements, in the same method. Most of those were relaxed by a learned potential and then loosely by DFT, which in a few left the potential's cell as it was.", "In our tests the cohesive energies of 22 transition metals missed by 0.4 eV per atom on average, and a compound carries its elements' errors in proportion.", "The states at the Fermi level are averaged over about 0.1 eV.", "A label such as La1 counts that element's sites, in the structure's order.", "The formation energy is relative to double hcp La, fcc Rh and grey Sn.", "Our list of phases has no other structure of this formula, so none was compared.", "r²SCAN puts grey tin, the reference for Sn, about 0.1 eV per atom too far below white tin, the metal (against the real difference in Mehl et al., arXiv:2010.07168). So a metal's formation energy can be about 0.1 eV too high for each Sn atom, as our fit to measured intermetallics also finds, with a wide scatter. That changes its energy above the hull only where elemental Sn is a competing phase.", "r²SCAN can give a metal moments that are too large, or that the real one lacks, and can choose the wrong order."], "caution": "Some of these results are doubtful; see the notes after them.", "structure": {"cell": {"a": 11.664, "b": 4.684, "c": 15.613, "beta": 109.58}, "sites": [["La", "4i", 0.0226, 0, 0.3839], ["La", "4i", 0.1017, 0, 0.9219], ["La", "4i", 0.2448, 0, 0.2427], ["Rh", "4i", 0.2478, 0, 0.6141], ["Sn", "4i", 0.3448, 0, 0.466], ["Sn", "4i", 0.383, 0, 0.9222], ["Sn", "4i", 0.4629, 0, 0.7606]], "relaxed_in": "r²SCAN", "before_relaxation": {"source": "a calculated one from the Alexandria database", "space_group": "C2/m", "cell": {"a": 11.653, "b": 4.675, "c": 15.628, "beta": 109.35}, "sites": [["La", "4i", 0.0215, 0, 0.3826], ["La", "4i", 0.1005, 0, 0.9211], ["La", "4i", 0.2429, 0, 0.2429], ["Rh", "4i", 0.25, 0, 0.6157], ["Sn", "4i", 0.3468, 0, 0.4668], ["Sn", "4i", 0.3805, 0, 0.923], ["Sn", "4i", 0.467, 0, 0.7629]]}}, "values": {"formation_energy_eV_per_atom": -0.893, "energy_above_hull_meV_per_atom": 33, "cohesive_energy_eV_per_atom": 4.75, "band_gap_eV": 0.0, "states_at_fermi_level_per_eV_per_atom": 0.6, "unenhanced_sommerfeld_coefficient_mJ_per_K2_per_mol_of_atoms": 1.42, "density_g_per_cm3": 7.24, "volume_Å3_per_atom": 28.7, "magnetic_order": "antiferromagnetic", "kind_of_order_is_decided_in_this_method": false, "net_moment_μB_per_formula_unit": 0.0, "formation_energy_with_spin_orbit_eV_per_atom": -0.896, "band_gap_with_spin_orbit_eV": 0.0, "states_at_fermi_level_with_spin_orbit_per_eV_per_atom": 0.6, "dimensions_of_bonding": 3, "is_polar": false, "nearest_neighbours_Å": {"Rh–Sn": 2.7, "Sn–Sn": 2.97, "La–Rh": 3.16, "La–Sn": 3.28}, "neighbours": {"La1": "4 Rh (1 at 3.16, 2 at 3.55 and 1 at 3.67 Å), 7 Sn at 3.30 to 3.63 Å and 4 La (1 at 3.83, 1 at 3.93 and 2 at 4.01 Å)", "La2": "7 Sn at 3.28 to 3.46 Å and 2 La at 3.93 and 4.00 Å", "La3": "2 Rh at 3.22 Å, 6 Sn (1 at 3.29, 2 at 3.36 and 3 at 3.43 Å) and 4 La (1 at 3.93, 1 at 4.00 and 2 at 4.01 Å)", "Rh": "4 Sn (2 at 2.70, 1 at 2.77 and 1 at 2.89 Å) and 5 La (1 at 3.16, 2 at 3.22 and 2 at 3.55 Å)", "Sn1": "3 Rh (2 at 2.70 and 1 at 2.89 Å), 6 La at 3.29 to 3.63 Å and 3 Sn (1 at 3.41 and 2 at 3.62 Å)", "Sn2": "2 Sn at 2.97 and 2.98 Å and 7 La at 3.28 to 3.46 Å", "Sn3": "1 Rh at 2.77 Å, 1 Sn at 2.97 Å and 7 La at 3.30 to 3.43 Å"}, "lowest_mixture_of_other_formulas": [{"formula": "LaSn", "space_group": "Cmcm", "share_of_atoms": 0.571, "formation_energy_eV_per_atom": -0.919, "structure_is_from": "the Materials Project"}, {"formula": "LaRhSn", "space_group": "P-62m", "share_of_atoms": 0.429, "formation_energy_eV_per_atom": -0.937, "structure_is_from": "the Materials Project"}], "energy_above_that_mixture_meV_per_atom": 33}, "notes_on_the_results": {"notes": ["The magnetic order is undecided, since the lowest states are too close to rank with confidence."]}, "run_times": {"relaxation_and_ground_state": ["The learned potential PET-MAD, first guess at the structure, which DFT may not use (14 atoms): 14 s on 4 vCPUs (AMD EPYC).", "r²SCAN single point (14 atoms, 25 k-points, spin-polarised): 36 s on 4 vCPUs (AMD EPYC).", "r²SCAN single point, 18 runs: from 13 s (14 atoms, 120 k-points, light settings) to 96 s (28 atoms, 60 k-points, spin-polarised, light settings) on 16 vCPUs (AMD EPYC), summing to 16 min.", "r²SCAN relaxation (14 atoms, 120 k-points, spin-polarised, 7 steps): 69 s on 16 vCPUs (AMD EPYC).", "r²SCAN single point with band energies (28 atoms, 150 k-points, bands at 96 k-points, spin-polarised): 2.7 min on 16 vCPUs (AMD EPYC).", "r²SCAN single point with density of states (28 atoms, 36 k-points, 288-point k-mesh for the density of states, spin-polarised): 76 s on 16 vCPUs (AMD EPYC).", "r²SCAN+SOC single point with density of states (28 atoms, 36 k-points, 288-point k-mesh for the density of states): 6.6 min on 16 vCPUs (AMD EPYC).", "Together these used 7.4 vCPU-hours."]}}